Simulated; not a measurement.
{"formula": "Fe3Sb4O6F6", "space_group": "R3m", "property": "band gap", "method": {"name": "HSE06, without phonons or spin–orbit coupling, but for the values that name the coupling", "program": "dft", "known_error": "In our tests on 44 magnetic insulators of 3d metals, HSE06 missed the measured gap, mostly an edge of absorption, by 0.7 eV on average, and was usually too wide."}, "notes": ["Those differ slightly, which adds to the error of any difference between the runs, and can by itself fail a check.", "Whether the gap is direct is judged in the zone of the magnetic cell, which is twice as large as the crystal's primitive cell and folds its bands.", "That is with the moments along c, and is only an estimate, since a magnet's band edges may be other states in the two methods.", "The remaining notes are on the crystal's structure and ground state.", "r²SCAN+U can choose the wrong magnetic order, or give one to a crystal that really has none.", "With a U, an order of the d orbitals can distort a crystal far more than it really does."], "values": {"band_gap_eV": 1.84, "gap_type": "direct", "least_direct_gap_eV": 1.84, "band_gap_with_spin_orbit_eV": 1.8, "sizes_of_the_largest_moments_within_atomic_spheres_μB": {"Fe": 3.49}}, "structure": {"cell": {"a": 11.791, "c": 7.104}, "sites": [["Fe", "9b", 0.1654, 0.8346, 0], ["Sb", "3a", 0, 0, 0.9845], ["Sb", "9b", 0.1043, 0.8957, 0.5598], ["O", "9b", 0.0813, 0.9187, 0.8322], ["O", "9b", 0.2519, 0.7481, 0.1675], ["F", "18c", 0.001, 0.2546, 0.1714]], "relaxed_in": "r²SCAN+U (U = 2.5 eV on Fe)", "starting_structure": "a calculated one from the Open Quantum Materials Database"}, "ground_state": {"method": "r²SCAN+U", "program": "dft", "energy_above_hull_meV_per_atom": 7, "band_gap_eV": 1.35, "band_gap_with_spin_orbit_eV": 1.31, "magnetic_order": "antiferromagnetic"}, "notes_on_the_results": {"notes": ["The gap with spin–orbit coupling is HSE06's, less the 0.04 eV that the coupling takes from the gap in r²SCAN+U on this structure.", "The remaining notes are on the crystal's structure and ground state.", "The crystal's relaxation began in space group I-43m with 19 atoms in the primitive cell, and didn't keep that symmetry."]}, "run_times": {"this_property": ["HSE06 single point (38 atoms, 3×3×3 k-mesh, spin-polarised): 1.9 min on 16 vCPUs (AMD EPYC).", "PBEsol+U single point, 2 runs (38 atoms, 4 k-points, spin-polarised): 11 to 13 s each on 4 vCPUs (AMD EPYC).", "PBEsol+U search for the lowest filling of the orbitals (38 atoms, 4 k-points, spin-polarised, light settings): 2.4 min on 4 vCPUs (AMD EPYC).", "HSE06 single point (38 atoms, 3×3×3 k-mesh, spin-polarised): 3.9 min on 32 vCPUs (AMD EPYC).", "Together these used 2.7 vCPU-hours."]}}